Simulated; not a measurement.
{"material": "CoSb on ZnO(000-1)", "family": "contacts to zinc oxide and gallium oxide", "design": {"semiconductor": "ZnO", "face": "(000-1)", "contact": "CoSb"}, "method": "Our DFT code. The contact is strained by up to 7% to fit the semiconductor's face, in up to eight orientations. For each, the learned potential PET-MAD searches where the two crystals end and how their outer atoms lie. Cells are ranked by its interface energy plus its energy for straining 1 nm of the contact. The lowest four, of those within 0.4 J/m² of the lowest, are relaxed in r²SCAN with PAW at 480 eV. Each alternates semiconductor and contact, with no vacuum and two interfaces, which are searched separately. Unless the face is polar, its barrier is the mean of the two. The electrostatic potential in the semiconductor's middle places the bulk's HSE06 band edges against r²SCAN's Fermi level, and the result is the mean over the cells. A cell's k-mesh is shifted to leave out the zone's centre and its other high-symmetry points, so that r²SCAN's narrow gap holds the Fermi level back less. VASP supplied the edges' small steps from the k-mesh to the true extrema, and the valence edge's rise by spin–orbit coupling.", "check_against_measurements": {"summary": "This method failed its comparison with measurements on such contacts. Against published electron barriers of 28 contacts on ZnO and β-Ga₂O₃, it was 0.57 eV off (root mean square), and 0.28 eV too low on average. The difference between two contacts was 0.75 eV off, which is worse than the 0.25 eV of predicting none, as it makes barriers vary with the metal far more than measured ones do. Compounds and interface energies are unchecked. That comparison came before the search was made to favour stoichiometric faces, and a rerun of most of its cases was still worse than predicting none. The calculated gaps of ZnO and β-Ga₂O₃ are only 2.50 and 4.19 eV, against a measured 3.35 (as quoted in Allen's thesis, University of Canterbury, 2008) and 4.88 (as quoted by Mock et al., Physical Review B 96, 245205, 2017), so hole barriers are probably too low. So these values are this method's, and aren't known to be a real contact's.", "properties": {}}, "no_result": "1 of its 1 cells gave no result, as their electrons didn't reach self-consistency, their distances or energies were impossible, or their runs were lost.", "run_times": ["structure search with the learned potential PET-MAD, 2 runs (171 to 199 atoms): 564 to 1,038 s each on 16 vCPUs (AMD EPYC)."]}